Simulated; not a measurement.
{"formula": "C8H12N2O3", "space_group": "P2_1", "property": "electric field gradients and quadrupole couplings", "method": {"name": "r²SCAN+rVV10", "program": "dft", "known_error": "In our tests on 74 crystals, 83 quadrupole couplings of various elements lay typically 10% from the measured ones, and within 25% four times in five, though small ones can be far off."}, "notes": ["The gradients are for atoms at rest. Vzz is the tensor's principal value of largest size. A coupling is the size of eQVzz/h, for the isotope's tabulated quadrupole moment Q (Stone, IAEA, INDC(NDS)-0833, 2021). A site's number counts its element's sites in the structure's order.", "Our tests had no ²H, and no ¹⁴N in a molecule. Where water or a CH₃, NH₃ or NH₄ group turns, a measured coupling is an average, and can be far smaller.", "The remaining notes are on the crystal's structure and ground state.", "In a crystal of molecules, the gap in r²SCAN+rVV10 was typically 35 to 45% narrower than by G₀W₀ in our tests."], "caution": "Some of these results are doubtful; see the notes after them.", "values": {"sites": {"C1": {"Vzz_1e21_V_per_m2": 2.73, "asymmetry": 0.43}, "C2": {"Vzz_1e21_V_per_m2": 3.84, "asymmetry": 0.11}, "C3": {"Vzz_1e21_V_per_m2": 3.49, "asymmetry": 0.52}, "C4": {"Vzz_1e21_V_per_m2": 2.15, "asymmetry": 0.6}, "C5": {"Vzz_1e21_V_per_m2": 3.81, "asymmetry": 0.26}, "C6": {"Vzz_1e21_V_per_m2": 3.61, "asymmetry": 0.22}, "C7": {"Vzz_1e21_V_per_m2": 3.78, "asymmetry": 0.45}, "C8": {"Vzz_1e21_V_per_m2": 1.2, "asymmetry": 0.91}, "H1": {"Vzz_1e21_V_per_m2": 2.75, "asymmetry": 0.07, "isotope": "2H", "quadrupole_coupling_size_MHz": 0.19, "highest_NQR_line_MHz": 0.146}, "H2": {"Vzz_1e21_V_per_m2": 3.34, "asymmetry": 0.22, "isotope": "2H", "quadrupole_coupling_size_MHz": 0.231, "highest_NQR_line_MHz": 0.186}, "H3": {"Vzz_1e21_V_per_m2": 1.37, "asymmetry": 0.06, "isotope": "2H", "quadrupole_coupling_size_MHz": 0.094, "highest_NQR_line_MHz": 0.072}, "H4": {"Vzz_1e21_V_per_m2": 2.68, "asymmetry": 0.09, "isotope": "2H", "quadrupole_coupling_size_MHz": 0.185, "highest_NQR_line_MHz": 0.143}, "H5": {"Vzz_1e21_V_per_m2": 2.6, "asymmetry": 0.07, "isotope": "2H", "quadrupole_coupling_size_MHz": 0.18, "highest_NQR_line_MHz": 0.138}, "H6": {"Vzz_1e21_V_per_m2": 2.71, "asymmetry": 0.04, "isotope": "2H", "quadrupole_coupling_size_MHz": 0.187, "highest_NQR_line_MHz": 0.142}, "H7": {"Vzz_1e21_V_per_m2": 2.72, "asymmetry": 0.03, "isotope": "2H", "quadrupole_coupling_size_MHz": 0.188, "highest_NQR_line_MHz": 0.142}, "H8": {"Vzz_1e21_V_per_m2": 2.75, "asymmetry": 0.05, "isotope": "2H", "quadrupole_coupling_size_MHz": 0.19, "highest_NQR_line_MHz": 0.145}, "H9": {"Vzz_1e21_V_per_m2": 2.79, "asymmetry": 0.03, "isotope": "2H", "quadrupole_coupling_size_MHz": 0.193, "highest_NQR_line_MHz": 0.146}, "H10": {"Vzz_1e21_V_per_m2": 2.69, "asymmetry": 0.04, "isotope": "2H", "quadrupole_coupling_size_MHz": 0.186, "highest_NQR_line_MHz": 0.141}, "H11": {"Vzz_1e21_V_per_m2": 2.64, "asymmetry": 0.07, "isotope": "2H", "quadrupole_coupling_size_MHz": 0.183, "highest_NQR_line_MHz": 0.14}, "H12": {"Vzz_1e21_V_per_m2": 2.8, "asymmetry": 0.05, "isotope": "2H", "quadrupole_coupling_size_MHz": 0.194, "highest_NQR_line_MHz": 0.147}, "O1": {"Vzz_1e21_V_per_m2": 11.4, "asymmetry": 0.84, "isotope": "17O", "quadrupole_coupling_size_MHz": 7.08, "highest_NQR_line_MHz": 1.92}, "O2": {"Vzz_1e21_V_per_m2": -12.4, "asymmetry": 0.74, "isotope": "17O", "quadrupole_coupling_size_MHz": 7.7, "highest_NQR_line_MHz": 2.13}, "O3": {"Vzz_1e21_V_per_m2": -19.3, "asymmetry": 0.83, "isotope": "17O", "quadrupole_coupling_size_MHz": 12.0, "highest_NQR_line_MHz": 3.25}, "N1": {"Vzz_1e21_V_per_m2": -9.89, "asymmetry": 0.23, "Vzz_axis": "at 87° to the line to its nearest atom, an H", "isotope": "14N", "quadrupole_coupling_size_MHz": 4.89, "highest_NQR_line_MHz": 3.94}, "N2": {"Vzz_1e21_V_per_m2": -4.05, "asymmetry": 0.16, "Vzz_axis": "towards a neighbouring H", "isotope": "14N", "quadrupole_coupling_size_MHz": 2.0, "highest_NQR_line_MHz": 1.58}}}, "structure": {"cell": {"a": 6.326, "b": 8.57, "c": 7.054, "beta": 99.99}, "sites": [["C", "2a", 0.0015, 0, 0.3456], ["C", "2a", 0.1176, 0.518, 0.1591], ["C", "2a", 0.2762, 0.4374, 0.3159], ["C", "2a", 0.2974, 0.5583, 0.4806], ["C", "2a", 0.2953, 0.746, 0.0212], ["C", "2a", 0.3687, 0.6845, 0.355], ["C", "2a", 0.4556, 0.1073, 0.7354], ["C", "2a", 0.4798, 0.1732, 0.9399], ["H", "2a", 0.0474, 0.0111, 0.8161], ["H", "2a", 0.0287, 0.7014, 0.5035], ["H", "2a", 0.0651, 0.7636, 0.2115], ["H", "2a", 0.1265, 0.4764, 0.015], ["H", "2a", 0.2379, 0.3168, 0.3447], ["H", "2a", 0.1984, 0.7161, 0.883], ["H", "2a", 0.3016, 0.8722, 0.038], ["H", "2a", 0.2959, 0.1205, 0.6507], ["H", "2a", 0.3584, 0.2618, 0.9477], ["H", "2a", 0.3974, 0.8017, 0.4128], ["H", "2a", 0.4278, 0.5271, 0.5973], ["H", "2a", 0.4604, 0.0817, 0.0427], ["O", "2a", 0.0892, 0.3667, 0.6939], ["O", "2a", 0.1708, 0.045, 0.2941], ["O", "2a", 0.4852, 0.4425, 0.2636], ["N", "2a", 0.1038, 0.6001, 0.5492], ["N", "2a", 0.1902, 0.6868, 0.1804]], "relaxed_in": "r²SCAN+rVV10", "starting_structure": "a measured one from the Crystallography Open Database"}, "ground_state": {"method": "r²SCAN+rVV10", "program": "dft", "energy_above_hull_meV_per_atom": 180, "magnetic_order": "none"}, "notes_on_the_results": {"notes": ["By Löwdin's projections, N1's p orbital along the axis of Vzz holds 1.71 electrons, and the two across it 1.22 each on average; N2's p orbital along the axis of Vzz holds 1.40 electrons, and the two across it 1.21 each on average. These counts move charge from anions to cations, so they compare only between sites with like neighbours, and to about 0.03 electron. In our tests such counts followed large changes of a gradient, but not always those of about 10%.", "Where the asymmetry is near 1, Vzz's sign and axis say little.", "The remaining notes are on the crystal's structure and ground state.", "Its volume ends 5% smaller than in the measured structure from which it began. The calculation leaves out thermal and zero-point expansion."]}, "run_times": {"this_property": ["r²SCAN+rVV10 single point with electric field gradients (50 atoms, 108 k-points): 22 s on 16 vCPUs (Intel Xeon).", "r²SCAN+rVV10 single point (50 atoms, 108 k-points): 24 s on 16 vCPUs (Intel Xeon).", "Together these used 12 vCPU-minutes."]}}